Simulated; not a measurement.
{"formula": "Gd3BiO7", "space_group": "Cmcm", "property": "Mössbauer parameters", "of": {"nucleus": "155Gd"}, "method": {"name": "r²SCAN", "program": "dft", "known_error": "In our tests its isomer shifts missed 17 measured ones by 0.02 mm/s on average, of a range of 0.7."}, "notes": ["The parameters are for atoms at rest. Velocities are for the γ ray of 86.5 keV. The coupling is eQVzz, for the ground level's tabulated quadrupole moment Q of +1270 mb (Stone, IAEA, INDC(NDS)-0833, 2021). A site's number counts its element's sites in the structure's order.", "The isomer shift is against a source in SmPd₃, from the density at the nucleus by a straight line that is fitted to the measured shifts of 17 sites. Thirteen of those sites are in closely related silicides, and none is in an oxide. In our tests on three metals, Vzz was 0.4 to 1.6 times the measured one.", "Spin–orbit coupling is left out, which can move the gradients at and beside Gd and Bi. In our tests it moved some heavy elements' by next to nothing, and Bi's in Bi₂Se₃ by over half.", "The gradients are those of the magnetic state, whose order, uneven filling of the orbitals or slight distortion can give a site a gradient or an asymmetry that the structure's symmetry forbids.", "Where the asymmetry is near 1, the signs and Vzz's axis say little.", "The remaining notes are on the crystal's structure and ground state.", "The gap in r²SCAN is typically 20 to 30% too narrow, by our tests.", "r²SCAN can choose the wrong magnetic order, or give one to a crystal that really has none."], "caution": "The crystal's structure or ground state is in some doubt; see the notes after the results.", "values": {"sites": {"Gd1": {"isomer_shift_mm_per_s": 0.63, "quadrupole_coupling_mm_per_s": -7.98, "Vzz_1e21_V_per_m2": -18.1, "asymmetry": 0.82, "Vzz_axis": "along c"}, "Gd2": {"isomer_shift_mm_per_s": 0.5, "quadrupole_coupling_mm_per_s": -6.82, "Vzz_1e21_V_per_m2": -15.5, "asymmetry": 0.72, "Vzz_axis": "towards a neighbouring O"}}, "mean_isomer_shift_mm_per_s": 0.55}, "structure": {"cell": {"a": 7.6, "b": 10.774, "c": 7.704}, "sites": [["Gd", "4a", 0, 0, 0], ["Gd", "8g", 0.2342, 0.2648, 0.25], ["Bi", "4b", 0, 0.5, 0], ["O", "4c", 0, 0.1366, 0.25], ["O", "4c", 0, 0.4202, 0.25], ["O", "4c", 0, 0.8698, 0.25], ["O", "16h", 0.2052, 0.3744, 0.5298]], "relaxed_in": "r²SCAN", "starting_structure": "a guess, made by putting other elements into another crystal's structure, and relaxing or resizing it with learned potentials"}, "ground_state": {"method": "r²SCAN", "program": "dft", "energy_above_hull_meV_per_atom": 7, "magnetic_order": "antiferromagnetic", "kind_of_order_is_decided_in_this_method": false}, "notes_on_the_results": {"notes": ["No hyperfine field is given, since in our tests at Eu and Gd its contact part was 3 to 8 times the whole measured field.", "The remaining notes are on the crystal's structure and ground state.", "The crystal lies 7 meV per atom above another structure of this formula, one built by analogy with a form of Gd₃TaO₇, in space group P-1.", "The magnetic order is undecided, since the lowest states are too close to rank with confidence."]}, "run_times": {"this_property": ["r²SCAN single point with electric field gradients (22 atoms, 128 k-points, spin-polarised): 79 s on 16 vCPUs (AMD EPYC)."]}}